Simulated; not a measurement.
{"formula": "Sm4Ge3S12", "space_group": "R3c", "property": "refractive index and optical absorption", "method": {"name": "r²SCAN by independent particles, moved to HSE06's gap, without excitons, local fields, phonons or spin–orbit coupling", "program": "our DFT code", "known_error": "We have no test with 4f electrons held in the core, and in our tests on 54 other crystals with direct gaps over 1.2 eV, it missed the refractive index measured below the gap by 3% on average."}, "notes": ["The 4f electrons of Sm are held in the core, so every transition from or to them is missing, and the real crystal can absorb light below these onsets.", "The onsets share the error of HSE06's gap. In our tests on six semiconductors with 4f electrons in the core, HSE06's gap was narrower than the measured one, mostly an edge of absorption, by 0.35 eV on average and by up to 0.6.", "Coordinates of k are in the reciprocal axes of the conventional cell.", "The remaining notes are on the crystal's structure and ground state.", "Sm is calculated as trivalent, with its 4f electrons held in the core, so their moment and levels are left out. Its PAW file is pslibrary's, regenerated with an added f projector that was set by agreement with VASP.", "Sm's empty 4f level may really lie below the conduction band, and narrow the gap.", "The gap in r²SCAN is usually too narrow, unless a real 4f level lies inside it."], "values": {"refractive_index_at_long_wavelengths": 2.55, "electronic_permittivity": 6.52, "refractive_index_at_589_nm": 2.71, "refractive_index_at_589_nm_by_polarisation": {"across c": 2.7, "along c": 2.72}, "birefringence_at_long_wavelengths": 0.011, "birefringence_at_589_nm": 0.011, "abbe_number": 13, "onset_of_direct_absorption_at_1_per_μm_eV": 3.13, "onset_above_band_gap_eV": 0.18, "onset_of_direct_absorption_at_10_per_μm_eV": 3.61, "direct_absorption_at_589_nm_per_μm": 0, "efficiency_of_an_ideal_solar_cell_0.5_μm_thick_by_direct_absorption_percent": 3.3}, "structure": {"cell": {"a": 19.312, "c": 7.896}, "sites": [["Sm", "6a", 0, 0, 0], ["Sm", "18b", 0.0064, 0.2345, 0.2154], ["Ge", "18b", 0.1467, 0.4678, 0.3299], ["S", "18b", 0.0633, 0.3927, 0.5317], ["S", "18b", 0.0884, 0.2023, 0.505], ["S", "18b", 0.1231, 0.0592, 0.2498], ["S", "18b", 0.1516, 0.3789, 0.1637]], "relaxed_in": "r²SCAN", "starting_structure": "a calculated one from the Materials Project"}, "ground_state": {"method": "r²SCAN", "program": "our DFT code", "energy_above_hull_meV_per_atom": 0, "magnetic_order_without_4f_moments": "none"}, "notes_on_the_results": {"notes": ["Every transition is moved up by 0.58 eV, which makes the least direct gap 3.00 eV, as in HSE06. The band gap in HSE06 is 2.94 eV, and without phonons nothing is absorbed between the two.", "The transition across r²SCAN's least direct gap, at a point near k = (0.33, 0.08, 0), is weak: its Kane energy 2|p|²/m is 0.02 eV, as a mean over polarisations (0.02 across c and 0.00 along c). The first transition at that point whose mean Kane energy is 1 eV or more lies 1.21 eV higher.", "Some polarisation reaches 1 per μm at 3.11 eV, and at 3.22 eV all of them do, a spread of 0.10 eV. By axis, it is first reached at 3.11 eV across c and 3.22 eV along c.", "Up to 10 eV, the mean ε₂, smoothed by 0.1 eV, has a peak of 10 at 6.5 eV.", "Sunlight (AM1.5G) offers 2.2 mA/cm² above the band gap of 2.94 eV, of which a film 500 nm thick on a mirror, with no reflection at its front, absorbs 1.3 by direct transitions. With only the radiative loss of a perfect absorber with that gap, a film's efficiency would be 3.3%."]}, "run_times": {"this_property": ["Our DFT code, HSE06 single point with band energies (38 atoms, 3×3×3 k-mesh, bands at 5 k-points): 15 min on 32 vCPUs (AMD EPYC).", "Our DFT code, r²SCAN single point with independent-particle optics (38 atoms, 28 k-points, 356 bands, k·p interpolation between the k-points): 5.5 min on 4 vCPUs (AMD EPYC).", "Our DFT code, r²SCAN single point with independent-particle optics (38 atoms, 28 k-points, 1 k-point for the optics, 103 empty bands): 41 s on 16 vCPUs (AMD EPYC).", "Together these used 8.4 vCPU-hours."]}}